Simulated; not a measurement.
{"formula": "K3Ta2AsS11", "space_group": "Cc", "property": "an insulator's quasiparticle gap, with spin–orbit coupling", "method": {"name": "G₀W₀ with spin–orbit coupling, starting from the crystal as relaxed in r²SCAN", "program": "dft", "run_in": "G₀W₀ with spin–orbit coupling", "as_run": ["G₀W₀ from r²SCAN, by the DFT code, on the structure that r²SCAN relaxed in the DFT code, with the screening's full dependence on frequency and without phonons. Each band edge is then moved as spin–orbit coupling moves it in r²SCAN."], "by_quantity": ["band gap, least direct gap: G₀W₀ from r²SCAN, plus r²SCAN's shift by spin–orbit coupling"], "in_general": "One step of many-body perturbation theory corrects the band edges, usually r²SCAN's. With elements beyond Ni, each then moves as spin–orbit coupling moves it in r²SCAN. Excitons and phonons are left out. On 23 heavy-atom crystals it missed measured gaps by 0.2 eV on average and 0.9 at worst, mostly too wide. Beyond those, CsF's was 0.8 too narrow. Copper's filled d levels make gaps about 1 eV too narrow, probably partly because our basis is incomplete. The DFT code calculates the quasiparticle levels, and r²SCAN's with and without the coupling. Our own scripts extrapolate the first in plane waves and k-points, interpolate them onto the crystal's denser bands, and add the coupling's effect.", "caveats": ["No parameter was fitted to measurement, but r²SCAN is G₀W₀'s usual start here because it came nearest to measured gaps in tests, which may have included this crystal."]}, "notes": ["G₀W₀ from r²SCAN, by the DFT code, on the structure that r²SCAN relaxed in the DFT code, with the screening's full dependence on frequency and without phonons. Each band edge is then moved as spin–orbit coupling moves it in r²SCAN."], "values": {"band_gap_by_G₀W₀_plus_r²SCAN's_shift_by_spin–orbit_coupling_in_eV": 3.3, "least_direct_gap_by_G₀W₀_plus_r²SCAN's_shift_by_spin–orbit_coupling_in_eV": 3.38, "excess_of_the_least_direct_gap_over_the_band_gap_by_G₀W₀_plus_r²SCAN's_shift_by_spin–orbit_coupling_in_eV": 0.08}, "structure": {"cell": {"a": 14.444, "b": 12.679, "c": 9.607, "beta": 99.81}, "sites": [["K", "4a", 0, 0.0661, 0], ["K", "4a", 0.1236, 0.413, 0.7592], ["K", "4a", 0.2455, 0.0709, 0.6598], ["Ta", "4a", 0.1998, 0.23, 0.2801], ["Ta", "4a", 0.3892, 0.2914, 0.098], ["As", "4a", 0.4626, 0.1496, 0.8344], ["S", "4a", 0.0368, 0.1667, 0.6865], ["S", "4a", 0.0974, 0.3024, 0.0721], ["S", "4a", 0.1176, 0.3488, 0.4263], ["S", "4a", 0.1327, 0.0803, 0.3324], ["S", "4a", 0.2048, 0.2047, 0.0263], ["S", "4a", 0.3028, 0.4562, 0.0386], ["S", "4a", 0.3077, 0.4066, 0.2444], ["S", "4a", 0.3315, 0.2506, 0.4795], ["S", "4a", 0.3668, 0.1666, 0.3103], ["S", "4a", 0.4001, 0.3104, 0.844], ["S", "4a", 0.4066, 0.0993, 0.0324]], "relaxed_in": "r²SCAN", "starting_structure": "a measured one from the Crystallography Open Database"}, "notes_on_the_results": {"notes": ["Band gap in G₀W₀, with spin–orbit coupling: 3.30 eV, indirect, from the zone-boundary point k = (1, 0, 0) to a point near k = (0.86, 0, −0.58). At their nearest, the two edges' k-points lie 0.28 Å⁻¹ apart. The least direct gap is 3.38 eV, at a point near k = (0.2, 0.8, −0.37). Here k is in the reciprocal axes of the conventional cell. Without the coupling the band gap is 3.33 eV. The steps and the error that follow are of that gap.", "In r²SCAN, G₀W₀'s two edge states lie 2.15 eV apart. With bare exact exchange in place of r²SCAN's exchange and correlation they would lie 8.8 eV apart, so screening takes back 5.5 eV. The quasiparticles' weights Z are 0.76 at the top and 0.78 at the bottom.", "Convergence: 8 k-points, with the screening and the empty bands cut off at 100 eV, give an unconverged 3.32 eV. Extrapolating the mesh, from 4 and 8 points, changes that by −0.03 eV. Extrapolating the basis, by runs with harder PAW files and cutoffs of up to 260 eV on a coarser mesh, and by a remainder that is fitted to higher cutoffs in small cells, changes it by +0.04 eV. The numerical error is about ±0.07 eV, mostly from the basis."], "on_the_method": {"caveats": ["The numerical error is about ±0.07 eV, mostly from the basis."], "uncertainty_of_the_calculation": {"band gap": "0.07 eV"}}}, "run_times": {"this_calculation": ["G₀W₀@r²SCAN quasiparticle energies with their ground state, 2 runs (34 atoms): 37 s (1 k-point, 2,280 bands, 105 eV screening cutoff) and 70 s (4 k-points, 2,102 bands, 100 eV screening cutoff) on 16 vCPUs.", "G₀W₀@r²SCAN quasiparticle energies with their ground state, 3 runs (34 atoms): from 56 s (1 k-point, 4,333 bands, 165 eV screening cutoff) to 5.5 min (1 k-point, 8,413 bands, 260 eV screening cutoff) on 60 vCPUs (AMD EPYC), summing to 7.9 min.", "G₀W₀@r²SCAN quasiparticle energies with their ground state (34 atoms, 1 k-point, 2,102 bands, 100 eV screening cutoff): 37 s on 4 vCPUs (Intel Xeon).", "r²SCAN+SOC single point with band energies (34 atoms, 12 k-points, with a search for the band edges over many further k-points): 1.8 min on 16 vCPUs (Intel Xeon).", "r²SCAN single point with band energies (34 atoms, 12 k-points, bands at 3 k-points): 12 s on 16 vCPUs (Intel Xeon).", "Together these used 9.0 vCPU-hours."]}}